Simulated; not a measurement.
{"formula": "SnGeS3", "space_group": "P2_1/c", "property": "point defect", "of": {"defect": "Sn on Ge's site"}, "method": {"name": "HSE06 supercell at one k-point, with the atoms held where r²SCAN+rVV10 left them after a search in PBEsol, and corrected for its size", "program": "VASP 6.6.1, with our DFT code for the band gap and the permittivities, and pydefect 0.10.1 for the correction", "known_error": "This sort of defect wasn't checked systematically, but donors' levels deeper than 0.1 eV were 0.3 eV from measured ones on average, and anion vacancies' 0.5 eV; it binds localised holes less deeply than our study in r²SCAN, by up to 2 eV in the widest gaps."}, "notes": ["Charges from +2 to −2 were calculated, in a supercell of 60 atoms whose images lie 10.1 Å apart. There, at one mean-value k-point, away from Γ, VASP relaxed 19 defect structures with PBEsol, and then, with r²SCAN+rVV10, the best at each charge that the defect held. A relaxation stops, often at its first step in the second functional, once it is predicted to gain under 4 meV more in the first or 8 meV in the second, and that gain is counted. One that runs out of steps may have up to 50 meV left. The size correction (after Kumagai and Oba) uses a static permittivity of 9 to 57 by axis.", "VASP then ran HSE06 on four of the defect's structures and on the perfect cell, with the atoms held. Those are the states that were stable in r²SCAN or might become so, and the hybrid hasn't tested any other charge. The valence-band top is the perfect cell's highest level, moved by r²SCAN's step from its k-point to the true top, and the gap of 2.2 eV is HSE06's by our DFT code. These values leave out spin–orbit coupling, which hardly changes the ground state's gap.", "An electron that might trap itself beside it wasn't sought. Only the nearest neighbours are listed, so longer bonds may be left out.", "The remaining notes are on the crystal's structure and ground state.", "The gap in r²SCAN+rVV10 is typically 20 to 30% too narrow, by our tests."], "caution": "Some of these results are doubtful; see the notes after them.", "values": {"host_band_gap_eV": 2.17, "stable_charges": null, "transition_levels": [{"charges": "0/-2", "above_valence_band_eV": null, "below_conduction_band_eV": null}]}, "structure": {"cell": {"a": 7.312, "b": 10.14, "c": 6.849, "beta": 105.2}, "sites": [["Sn", "4e", 0.1234, 0.0802, 0.2743], ["Ge", "4e", 0.3177, 0.7093, 0.4966], ["S", "4e", 0.0529, 0.6769, 0.9196], ["S", "4e", 0.2225, 0.5054, 0.415], ["S", "4e", 0.4907, 0.2159, 0.6873]], "relaxed_in": "r²SCAN+rVV10", "starting_structure": "a measured one from the Crystallography Open Database"}, "ground_state": {"method": "r²SCAN+rVV10", "program": "our DFT code", "energy_above_hull_meV_per_atom": 0, "magnetic_order": "none"}, "notes_on_the_results": {"notes": ["The study in r²SCAN has these doubts. At a charge of −2, but for the move of the conduction-band bottom to HSE06's, electrons are bound hardly more deeply than in the perfect crystal, if at all, and may lie on the host. So that charge isn't counted. Whether a charge more negative than 0 is stable isn't known, since that turns on an energy that this method can't give. The hybrid ran only on its structures, so a level beside a charge of −2 isn't settled here either.", "As the Fermi level rises through the gap, the defect's charge seems to go from 0 to −2. (0/−2) isn't settled, and came out 1.64 eV above the valence-band top and 0.53 eV below the conduction-band bottom. It takes more than one electron at once (negative U), and there the charge −1 lies 0.27 eV higher. No positive state was found to be stable in the gap (though the crossing (+1/0) lies only 0.06 eV inside the valence band).", "Counting from the valence-band top, the study from r²SCAN+rVV10's energies, in the same gap, has (+1/0) at 0.03 eV; (0/−2) at 1.52 eV. That study's energy at a charge of +1 isn't plain r²SCAN's, whose self-interaction tends to spread a carrier. The trapped hole's energy is taken from its orbital, as calculated in the same structure without that carrier. Not all of that study's levels are settled.", "At a charge of 0, it has 4 S at 2.38 to 2.41 Å, where Ge had 4 S at 2.20 to 2.25 Å. At a charge of −2, it has 4 S at 2.58 to 2.93 Å, where Ge had 4 S at 2.20 to 2.25 Å, and lies 0.3 Å off the site, and one S atom has moved 1.0 Å away from the defect's site.", "The remaining notes are on the crystal's structure and ground state.", "Learned potentials relaxed some other structures of this formula and put them higher, and DFT didn't calculate them, so one may still be lower."]}, "run_times": {"this_property": ["Our DFT code, r²SCAN single point (20 atoms, 20 k-points): 8 s on 4 vCPUs (AMD EPYC).", "Our DFT code, r²SCAN single point (20 atoms, 90 k-points): 15 s on 16 vCPUs (AMD EPYC).", "Our DFT code, r²SCAN single point with band energies, 2 runs (20 atoms, 20 k-points): 9 s (bands at 30 k-points) and 16 s (bands at 78 k-points) on 16 vCPUs (AMD EPYC).", "Our DFT code, r²SCAN single point with band energies (20 atoms, 20 k-points, bands at 10 k-points): 10 s on 4 vCPUs (AMD EPYC).", "Our DFT code, HSE06 single point with band energies (20 atoms, 24 k-points, bands at 2 k-points): 2.1 min on 32 vCPUs (AMD EPYC).", "Our DFT code, r²SCAN single point with band energies (20 atoms, 40 k-points, bands at 4 k-points): 20 s on 4 vCPUs (AMD EPYC).", "Our DFT code, r²SCAN DFPT Γ-point phonons, permittivity and Born charges with their ground state (20 atoms, 32 k-points, further k-points of its own for the field's response): 88 s on 16 vCPUs (AMD EPYC).", "Our DFT code, r²SCAN DFPT Γ-point phonons with their ground state (20 atoms, 120 k-points): 2.5 min on 16 vCPUs (AMD EPYC).", "pydefect, finite-size charge corrections, 24 runs: 2 to 12 s each on 4 vCPUs (AMD EPYC), summing to 1.7 min.", "Its runs, timed or not, include those on the perfect crystal, and the semilocal search for the defect's structures."]}}